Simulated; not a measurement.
{"formula": "KIO2F2", "space_group": "Pca2_1", "property": "refractive index and optical absorption", "method": {"name": "r²SCAN by independent particles, moved to HSE06's gap, without excitons, local fields, phonons or spin–orbit coupling", "program": "dft", "known_error": "In our tests on 54 crystals with direct gaps over 1.2 eV, it missed the refractive index measured below the gap by 3% on average, while Abbe numbers were about a quarter too high, and absorption near the edge was often only half the measured."}, "notes": ["If p, d or f levels of I form a band edge, spin–orbit coupling mixes them, which can brighten a weak or forbidden transition, though not one that parity forbids.", "Coordinates of k are in the reciprocal axes of the conventional cell.", "The remaining notes are on the crystal's structure and ground state.", "The gap of a halide in r²SCAN is typically 25 to 35% too narrow, by our tests.", "With spin–orbit coupling a gap in r²SCAN is usually too narrow, so it needn't be nearer the real one than the gap without."], "caution": "Some of these results are doubtful; see the notes after them.", "structure": {"cell": {"a": 8.296, "b": 6.076, "c": 8.319}, "sites": [["K", "4a", 0.2108, 0.0374, 0], ["I", "4a", -0.003, 0.4319, 0.2838], ["O", "4a", 0.0433, 0.6527, 0.9853], ["O", "4a", 0.2002, 0.3386, 0.2606], ["F", "4a", 0.0692, 0.7278, 0.3635], ["F", "4a", 0.0794, 0.8706, 0.7069]], "relaxed_in": "r²SCAN", "starting_structure": "a calculated one from the Materials Project"}, "values": {"refractive_index_at_long_wavelengths": 1.68, "electronic_permittivity": 2.84, "refractive_index_at_589_nm": 1.71, "refractive_index_at_589_nm_by_polarisation": {"along a": 1.73, "along b": 1.69, "along c": 1.72}, "birefringence_at_long_wavelengths": 0.025, "birefringence_at_589_nm": 0.031, "abbe_number": 35, "onset_of_direct_absorption_at_1_per_μm_eV": 5.75, "onset_above_band_gap_eV": 0.04, "onset_of_direct_absorption_at_10_per_μm_eV": 5.81, "direct_absorption_at_589_nm_per_μm": 0, "efficiency_of_an_ideal_solar_cell_0.5_μm_thick_by_direct_absorption_percent": 0.0}, "measured": ["Measured: refractive index 1.554 (at 1064 nm, least principal value).", "Measured: refractive index 1.597 (at 1064 nm, greatest principal value)."], "ground_state": {"method": "r²SCAN", "program": "dft", "energy_above_hull_meV_per_atom": 0, "magnetic_order": "none"}, "notes_on_the_results": {"notes": ["Every transition is moved up by 0.95 eV, which makes the least direct gap 5.72 eV, as in HSE06. That is also its band gap, to within 0.02 eV.", "The transition across r²SCAN's least direct gap, at a point near k = (0.17, 0.5, 0), is weak: its Kane energy 2|p|²/m is 0.05 eV, as a mean over polarisations (0.00 along a, 0.14 along b and 0.00 along c). The first transition at that point whose mean Kane energy is 1 eV or more lies 0.08 eV higher. But absorption is strong just above that gap, so the transition across the least direct gap doesn't describe the edge.", "The polarisations' onsets lie close together: their spread, from where one reaches 1 per μm to where all do, is 0.05 eV.", "Up to 13 eV, the mean ε₂, smoothed by 0.1 eV, has peaks of 3.4 at 6.7 eV, 3.8 at 9.3 eV and 1.6 at 11.5 eV.", "Spin–orbit coupling, which is left out, narrows the least direct gap by 0.23 eV, and may move the onsets by as much.", "The onsets share the error of HSE06's gap. In our tests on crystals other than halides to which it gave 4 to 6 eV, HSE06 missed 14 measured band gaps by 0.4 eV on average, nearly always too narrow, and 28 edges of absorption by as much, either way."]}, "run_times": {"this_property": ["HSE06 single point with band energies (24 atoms, 3×3×3 k-mesh, bands at 9 k-points): 54 s on 16 vCPUs (AMD EPYC).", "r²SCAN single point with independent-particle optics, 2 runs (24 atoms, 54 k-points): 59 s (1 k-point for the optics, 51 empty bands) and 25 min (84 empty bands, k·p interpolation between the k-points) on 4 vCPUs (AMD EPYC).", "Together these used 2.0 vCPU-hours."]}}